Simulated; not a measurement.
{"formula": "ScAgPo2", "space_group": "P-3m1", "property": "relaxed structure and formation energy", "method": {"name": "r²SCAN+rVV10", "program": "our DFT code", "known_error": "On compounds with a large volume per atom in our tests, it missed measured formation enthalpies by 0.06 eV per atom and volumes by 1.7% on average."}, "notes": ["A learned potential took the relaxation's first steps, and DFT finished it. No distortion of lower symmetry was looked for, except any that an order of spins or orbitals brings, so the crystal may be unstable against one.", "The hull is built from a list of measured and predicted phases of these elements, in the same method. Most of those were relaxed by a learned potential and then loosely by DFT, which in a few left the potential's cell as it was.", "In our tests the cohesive energies of 22 transition metals missed by 0.4 eV per atom on average, and a compound carries its elements' errors in proportion.", "Without spin–orbit coupling, which lowers free atoms of Tl, Pb, Bi and Po, the cohesive energy is too high.", "The density takes Po's mass number as 209.", "Nearly all the compounds of Po from which the hull is built are copies of like elements' compounds, so a missing competing phase is likelier than usual.", "Polonium has no stable isotope, so this crystal is radioactive.", "Without spin–orbit coupling, the gap in r²SCAN+rVV10 of a compound of Pb, Bi or Po can be far wider than the real one, as it is in PbTe and Bi₂Te₃.", "With spin–orbit coupling a gap in r²SCAN+rVV10 is usually too narrow, so it needn't be nearer the real one than the gap without."], "caution": "Some of these results are doubtful; see the notes after them.", "structure": {"cell": {"a": 4.32, "c": 6.978}, "sites": [["Sc", "1a", 0, 0, 0], ["Ag", "1b", 0, 0, 0.5], ["Po", "2d", "1/3", "2/3", 0.2471]], "relaxed_in": "r²SCAN+rVV10", "before_relaxation": {"source": "a calculated one, made by putting other elements into a structure from the Materials Project or the Crystallography Open Database, with its cell estimated from like compounds, by learned potentials and a fit to DFT's volumes", "space_group": "P-3m1", "cell": {"a": 4.373, "c": 6.97}, "sites": [["Sc", "1a", 0, 0, 0], ["Ag", "1b", 0, 0, 0.5], ["Po", "2d", "1/3", "2/3", 0.2483]]}}, "values": {"formation_energy_eV_per_atom": -0.664, "energy_above_hull_meV_per_atom": 36, "cohesive_energy_eV_per_atom": 3.73, "band_gap_eV": 0.32, "gap_is_direct": false, "least_direct_gap_eV": 0.87, "density_g_per_cm3": 8.41, "volume_Å3_per_atom": 28.19, "magnetic_order": "none", "formation_energy_with_spin_orbit_eV_per_atom": -0.565, "band_gap_with_spin_orbit_eV": 0.0, "states_at_fermi_level_with_spin_orbit_per_eV_per_atom": null, "dimensions_of_bonding": 3, "is_polar": false, "nearest_neighbours_Å": {"Sc–Po": 3.03, "Ag–Po": 3.06}, "neighbours": {"Sc": "6 Po at 3.03 Å and 2 Ag at 3.49 Å", "Ag": "6 Po at 3.06 Å and 2 Sc at 3.49 Å", "Po": "3 Sc at 3.03 Å and 3 Ag at 3.06 Å"}, "lowest_mixture_of_other_formulas": [{"formula": "Sc2Po3", "space_group": "P-1", "share_of_atoms": 0.625, "formation_energy_eV_per_atom": -1.115, "structure_is_by_analogy": true}, {"formula": "Ag", "share_of_atoms": 0.25}, {"formula": "Po", "space_group": "P3_221", "share_of_atoms": 0.125, "formation_energy_eV_per_atom": -0.024, "lies_below_the_elements_reference": true, "structure_is_by_analogy": true}], "energy_above_that_mixture_meV_per_atom": 36}, "notes_on_the_results": {"notes": ["The values with spin–orbit coupling rest on a further run, with no atom moved. All the others leave it out. In our tests on six compounds, our DFT code and VASP differed by 0.01 eV per atom on average in the coupling's effect on the formation energy. The states vary steeply with energy near the Fermi level, so their average can be far from the density at that level itself.", "With a gap as narrow as this crystal's, r²SCAN+rVV10 can put the wrong valley lowest, as it does in Ge.", "The formation energy is relative to hcp Sc (ferromagnetic in r²SCAN+rVV10, unlike the real metal; the moments lower that metal by about 40 meV per Sc atom), fcc Ag and simple cubic Po.", "Another structure of this formula, one built by analogy with a form of YAgTe₂, in space group P-42_1m, lies 16 meV per atom above the crystal.", "The relaxed crystal is itself among the listed phases, one built by analogy with a form of AgScSe₂.", "No moments survive from a start with parallel spins.", "The band gap is indirect, from A to L. The least direct gap lies at A.", "With spin–orbit coupling it has no gap, as the valence and conduction bands overlap by at least 0.42 eV."]}, "run_times": {"relaxation_and_ground_state": ["The learned potential PET-MAD, first guess at the structure, which DFT may not use (4 atoms): 13 s on 4 vCPUs (AMD EPYC).", "Our DFT code, r²SCAN+rVV10 single point, 6 runs (4 atoms): from 9 s (144 k-points, light settings) to 32 s (108 k-points, spin-polarised) on 4 vCPUs (Intel Xeon), summing to 1.8 min.", "Our DFT code, r²SCAN+rVV10 relaxation (4 atoms, 240 k-points, 10 steps): 1.9 min on 4 vCPUs (Intel Xeon).", "Our DFT code, r²SCAN+rVV10 single point with band energies, 2 runs (4 atoms, 243 k-points): 15 s (bands at 33 k-points) and 25 s (bands at 142 k-points) on 4 vCPUs (Intel Xeon).", "Our DFT code, r²SCAN+rVV10+SOC single point with band energies (4 atoms, 144 k-points, bands at 10 k-points): 65 s on 4 vCPUs (Intel Xeon).", "Our DFT code, r²SCAN+rVV10+SOC single point with density of states (4 atoms, 1,521 k-points): 55 s on 16 vCPUs (AMD EPYC).", "Together these used 37 vCPU-minutes."]}}